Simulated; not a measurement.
{"formula": "Mg8RuAg2", "space_group": "Immm", "property": "Mössbauer parameters", "of": {"nucleus": "99Ru"}, "method": {"name": "r²SCAN", "program": "dft", "known_error": "In our tests its isomer shifts missed 11 measured ones by 0.06 mm/s on average, of a range of 1.9."}, "notes": ["The parameters are for atoms at rest. Velocities are for the γ ray of 89.4 keV. The coupling is eQVzz, for the excited level's tabulated quadrupole moment Q of +231 mb (Stone, IAEA, INDC(NDS)-0833, 2021).", "The isomer shift is against Ru metal, from the density at the nucleus by a straight line that is fitted to the measured shifts of 11 sites. Four of those are complex ions, which we calculated in salts of our own choice. We haven't compared this nucleus's calculated couplings with measured ones.", "Where the asymmetry is near 1, the signs and Vzz's axis say little."], "caution": "Some of these results are doubtful; see the notes after them.", "values": {"sites": {"Ru": {"isomer_shift_mm_per_s": -0.48, "quadrupole_coupling_mm_per_s": -0.3, "Vzz_1e21_V_per_m2": -3.85, "asymmetry": 0.91, "Vzz_axis": "along b"}}}, "structure": {"cell": {"a": 4.544, "b": 7.567, "c": 12.255}, "sites": [["Mg", "4g", 0, 0.3041, 0], ["Mg", "4i", 0, 0, 0.136], ["Mg", "8l", 0, 0.2216, 0.3512], ["Ru", "2b", 0, 0.5, 0.5], ["Ag", "4j", 0.5, 0, 0.298]], "relaxed_in": "r²SCAN", "starting_structure": "a calculated one from the Alexandria database"}, "ground_state": {"method": "r²SCAN", "program": "dft", "energy_above_hull_meV_per_atom": 50, "magnetic_order": "none"}, "notes_on_the_results": {"notes": ["At Ru, a coarser mesh of k-points changes the quadrupole coupling by 0.02 mm/s.", "By Löwdin's projections, Ru's d orbitals hold 8.25 electrons, and dxy + dx²−y² − (dxz + dyz)/2 − dz² is +0.04, with z along the axis of Vzz. These counts move charge from anions to cations, so they compare only between sites with like neighbours, and to about 0.03 electron. A positive imbalance makes Vzz more positive, but uneven p orbitals, which aren't counted, often outweigh it."]}, "run_times": {"this_property": ["r²SCAN single point with electric field gradients, 2 runs (11 atoms): 11 s (540 k-points) and 14 s (1,080 k-points) on 16 vCPUs (AMD EPYC).", "r²SCAN single point (11 atoms, 480 k-points): 14 s on 16 vCPUs (AMD EPYC).", "Together these used 10 vCPU-minutes."]}}